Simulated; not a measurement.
{"material": "amorphous Ge₂₃As₁₈Se₄₁Te₁₈", "nominal_atomic_percent": {"As": 18.0, "Ge": 23.0, "Se": 41.0, "Te": 18.0}, "how_its_cells_were_made": "A learned potential (a NEP) cooled 6 melts of about 100 atoms (starting temperature 1200 K) at 0.7 K/ps, under 0.3 GPa, and another, PET-MAD, annealed them. VASP, in r²SCAN+rVV10 without spin, then relaxed each glass's atoms and volume at 0 K. The melts were cooled under a load, which was chosen to bring six trial glasses near their measured densities. So fast a quench leaves more disorder than a real glass has, and the composition may really crystallise or unmix.", "cell": "Number 4 of 6. One cell's values scatter about the glass's.", "atoms_in_the_cell": {"As": 18, "Ge": 23, "Se": 41, "Te": 18}, "structure": {"method": "A learned potential's quench, last relaxed in r²SCAN+rVV10 by our DFT code.", "cubic_cell_side_angstrom": 14.467, "positions_angstrom": {"As": [[13.54, 4.47, 12.96], [0.83, 14.15, 0.42], [13.12, 11.78, 2.75], [10.9, 3.92, 3.64], [13.92, 1.84, 3.5], [2.91, 2.6, 6.43], [6.99, 2.55, 8.49], [12.87, 0.65, 7.82], [9.92, 13.08, 11.94], [4.18, 11.66, 1.77], [8.23, 5.86, 2.06], [12.04, 13.51, 10.75], [10.33, 10.67, 11.38], [9.71, 11.65, 2.97], [8.58, 9.68, 9.87], [13.81, 8.63, 13.98], [4.2, 14.21, 12.17], [6.99, 2.14, 12.26]], "Ge": [[2.66, 7.29, 8.3], [9.23, 11.95, 0.5], [3.93, 2.21, 1.84], [1.71, 4.68, 3.74], [14.31, 7.27, 10.6], [7.51, 0.23, 2.1], [8.06, 3.2, 14.19], [8.43, 5.02, 6.51], [6.17, 13.34, 8.16], [4.47, 10.26, 10.34], [11.65, 3.54, 7.01], [1.12, 10.59, 8.96], [6.43, 3.86, 10.54], [13.47, 8.84, 7.37], [6.73, 12.82, 5.14], [3.81, 6.82, 2.86], [0.96, 12.33, 2.04], [2.79, 12.13, 11.76], [9.95, 8.5, 7.21], [5.88, 8.66, 1.62], [10.88, 2.61, 12.32], [0.59, 0.01, 4.78], [5.49, 6.98, 10.26]], "Se": [[8.21, 8.27, 1.89], [2.35, 13.3, 3.73], [8.32, 7.3, 5.89], [7.56, 13.61, 14.46], [5.4, 8.63, 11.94], [1.63, 0.6, 6.83], [1.82, 8.76, 10.48], [5.7, 14.31, 3.59], [13.58, 6.71, 8.41], [10.85, 14.34, 8.86], [4.99, 12.02, 6.54], [11.81, 8.79, 5.71], [10.61, 5.85, 2.2], [7.91, 5.55, 14.14], [8.74, 3.54, 4.65], [2.06, 12.67, 9.43], [10.22, 2.31, 0.11], [1.48, 7.04, 3.19], [11.39, 4.94, 12.02], [11.56, 1.42, 5.94], [4.96, 8.23, 8.25], [10.38, 7.84, 9.4], [5.79, 10.63, 0.32], [9.01, 10.62, 7.7], [7.01, 2.54, 1.78], [12.0, 5.22, 5.35], [13.53, 9.34, 2.83], [7.65, 10.91, 4.03], [2.18, 10.42, 1.27], [11.2, 12.84, 13.98], [4.93, 8.7, 3.8], [4.54, 6.99, 0.61], [6.21, 4.33, 7.06], [9.82, 4.34, 8.29], [12.62, 8.26, 11.9], [13.12, 2.92, 8.75], [13.22, 10.65, 8.89], [8.02, 13.98, 6.76], [7.63, 5.94, 10.42], [0.61, 5.12, 11.23], [9.05, 1.83, 10.98]], "Te": [[4.34, 4.39, 3.83], [14.23, 6.14, 0.37], [1.15, 2.89, 1.77], [13.02, 1.14, 12.02], [4.12, 3.5, 13.9], [6.66, 12.0, 10.35], [2.58, 1.81, 12.33], [1.54, 9.36, 6.6], [12.85, 0.32, 1.68], [4.84, 1.05, 8.74], [0.97, 4.21, 6.17], [3.86, 13.95, 0.35], [11.69, 9.14, 1.01], [13.31, 12.56, 5.26], [4.0, 4.86, 10.42], [9.0, 9.74, 13.46], [9.67, 14.19, 3.45], [0.34, 12.55, 12.85]]}}, "density": {"method": "The volume that VASP's r²SCAN+rVV10 gave after the learned potential's quench.", "known_error": "It was about 4% under the measured density in 32 chalcogenide glasses and films.", "g_per_cm3": 4.69}, "thermal_conductivity": {"method": "Calculated by the harmonic theory of Allen and Feldman, in r²SCAN+rVV10 without spin, by our plane-wave PAW DFT code. That relaxed the cell's atoms again at its volume, to 0.003 eV/Å, and found its force constants by perturbation theory, at 300 eV and Γ. They were interpolated to 4×4×4 wavevectors, with the long-ranged forces of the Born charges. A mode's diffusivity sums its couplings to the others by the heat flux, and we gave that sum's delta function a Gaussian's standard deviation of 0.37 meV, which is four spacings of the lower half of the modes. The modes have Bose–Einstein statistics, and the structure is frozen at every temperature. Anharmonicity, the long free paths of sound waves, any electrons' heat and a film's interfaces are left out.", "known_error": "It usually reads low, and it failed its check on changes. For about 35 chalcogenide glasses and films at room temperature, it gave a median of about 0.75 of the measured value, and 0.6 to 1.15 for eight in ten. Most bulk selenides read about 0.7, as did Ge₂Sb₂Te₅, the best-measured film, while one laboratory's films and two Te-rich glasses mostly read high. It followed the changes among bulk Ge–Ga–Se glasses, but among like tellurides it did worse than assuming none. Other temperatures are unchecked, and many such glasses soften or crystallise below 600 K.", "at_300_k_w_per_m_k": 0.146, "along_x_y_and_z_at_300_k_w_per_m_k": [0.136, 0.159, 0.145], "by_temperature_w_per_m_k": {"100 K": 0.134, "150 K": 0.141, "200 K": 0.144, "250 K": 0.146, "300 K": 0.146, "400 K": 0.147, "500 K": 0.148, "600 K": 0.148}}, "dielectric_response": {"method": "Perturbation theory in r²SCAN+rVV10 by our DFT code, on one shifted k-point, with the ions' part from the harmonic modes at Γ. One soft mode can dominate that part in a cell.", "known_error": "These weren't checked against measurements, and defect levels in a quenched cell's gap can inflate them. In 99 chalcogenide cells the electronic constant was a median 6% above that of a method in VASP, and the static one 9%. In this cell, the program warned that the k-points may be too few for this response.", "electronic_dielectric_constant": 9.67, "static_dielectric_constant": 14.9, "mean_born_charges_e": {"As": 1.05, "Ge": 2.23, "Se": -1.36, "Te": -0.78}}, "run_times": ["r²SCAN+rVV10 relaxation, perturbation theory with a field and Allen–Feldman sums in our DFT code (100 atoms): 1,104 s on 16 vCPUs (AMD EPYC)."]}